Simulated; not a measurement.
{"material": "amorphous Y₂O₃ on Si", "family": "amorphous oxides melted in DFT on cubic channels", "design": {"channel": "Si", "host": "Y", "guest": null, "share": 0.4, "nitrogen": 0}, "what": "one periodic stack of partly crystallised Y₂O₃ and Si(001), with two interfaces", "formula": "Y44O82Si88", "method": "A stack is periodic, with two abrupt interfaces on Si(001), and has no native oxide, interlayer, hydrogen or fixed charge. The insulator has just enough extra anions to take the electrons of the faces' cut bonds. The insulator was first melted and quenched between the faces by the learned potential PET-MAD. It was melted again by Langevin dynamics in r²SCAN (420 eV, Γ point, steps of 3 fs, every mass set to 25 u), for 3.6 ps at 4500 K, and cooled over 8.1 ps. The channel was held as the potential had left it, and its outer three planes were freed below 1100 K. Then r²SCAN relaxed it for up to about eight steps at one k-point, with the channel's inner planes held, and lined up the two sides by the potentials at their atoms. The insulator's edges are medians over 6 cells of the glass alone, which PET-MAD quenched and r²SCAN relaxed. They are from PBE0 with 1/ε∞ of exact exchange, in one snapshot of PET-MAD's zero-point and 300 K vibrations. The channel's edges are HSE06's at r²SCAN's lattice, with the valence edge raised as spin–orbit coupling raises r²SCAN's. The code is our DFT code, but for the channel's lattice and spin–orbit shift and the glass's ε∞, which are VASP's.", "check_against_measurements": {"summary": "This method failed its check, on eight pairs whose measured values were already known, all by internal photoemission in one group. The insulator's conduction edge over the channel's valence edge was 0.46 eV off about its mean miss (root mean square), where 0.35 was asked. The same stacks gave about 0.6 without the DFT melt, and one value for every pair would give 0.22. The edge lay 0.4 eV too low on silicon, on average, with ZrO₂'s 0.9 eV too low, and 0.4 eV too high on Ge and GaAs. Barriers for holes weren't scored. The channel's gap, which the barrier for electrons subtracts, is unchecked, as are the density, the permittivity and the bonds.", "properties": {}}, "caveats": ["The channel's faces keep much of the shape that the potential gave them. In trials, about three quarters of silicon's bonds to the insulator outlasted the DFT melt, and a third of Ge's and GaAs's. A silica-rich glass may melt only in part, as half or more of a silica layer's bonds outlasted it too.", "A stack has a gap if r²SCAN gives it over 0.3 eV at its one k-point. The others are averaged in, and the mean is unsound if they are the majority.", "By our own rule, a cell is partly crystallised if its cations' strongest Bragg peak is over half a perfect crystal's. Glassy ones have 0.15 to 0.4 of it, and some lie between.", "The hybrid's gaps of these glasses can miss those of real films by about 2 eV either way. Silica's is 9.9 eV against a measured 8.9 (Afanas'ev and Stesmans, 2000)."], "caution": "Some of these results are doubtful; see the notes after them.", "against_photoemission": "In this design's mean, the insulator's conduction edge over the channel's valence edge is 0.25 eV below the median of 2 series of measurements (whose values span 0.4 eV), and the barrier for holes is within 0.1 eV of the median of 2 series of measurements (whose values span 0.8 eV). Without the DFT melt, the insulator's conduction edge over the channel's valence edge is 0.16 eV below the median of 2 series of measurements (whose values span 0.4 eV), and the barrier for holes is 0.18 eV below the median of 2 series of measurements (whose values span 0.8 eV).", "this_stack": {"electron_barrier_ev": 1.334, "hole_barrier_ev": 3.012, "r2scan_gap_at_one_k_point_ev": 1.075}, "mean_of_all_stacks": {"electron_barrier_ev": 1.547, "hole_barrier_ev": 2.798, "percent_with_a_gap": 100.0}, "partly_crystallised": true, "strongest_bragg_peak_of_the_cations": 0.54, "mean_atom_of_the_channel_faces": {"bonds_to_insulator_anions": 2.0, "bonds_to_insulator_cations": 0.0, "bonds_along_the_face": 0.0, "share_with_under_four_bonds": 0.0}, "largest_force_left_ev_angstrom": 0.073, "without_the_dft_melt": {"electron_barrier_ev": 1.659, "hole_barrier_ev": 2.687}, "share_of_face_bonds_that_outlasted_the_dft_melt": 0.84, "share_of_insulator_bonds_that_outlasted_it": 0.15, "oxygen_oxygen_bonds": 0, "structure_from_learned_potential": {"lattice_angstrom": [[10.88, 0.0, 0.0], [0.0, 10.88, 0.0], [0.0, 0.0, 30.753]], "sites_fractional": [["Si", 0.9798, 0.9767, 0.4441], ["Si", 0.2805, 0.2672, 0.4445], ["Si", 0.9831, 0.4944, 0.4447], ["Si", 0.2798, 0.7829, 0.4464], ["Si", 0.4853, 0.9962, 0.4357], ["Si", 0.7865, 0.2747, 0.4485], ["Si", 0.4846, 0.4838, 0.448], ["Si", 0.7684, 0.771, 0.4413], ["Si", 0.131, 0.3806, 0.4034], ["Si", 0.3731, 0.1321, 0.394], ["Si", 0.1271, 0.8738, 0.4006], ["Si", 0.3801, 0.6302, 0.4029], ["Si", 0.6318, 0.3771, 0.4037], ["Si", 0.882, 0.1294, 0.4012], ["Si", 0.6274, 0.8773, 0.397], ["Si", 0.8753, 0.627, 0.3975], ["Si", 0.0066, 0.2543, 0.3561], ["Si", 0.2464, 0.0004, 0.3537], ["Si", 0.0042, 0.7501, 0.3543], ["Si", 0.2521, 0.5053, 0.3566], ["Si", 0.508, 0.2556, 0.3545], ["Si", 0.7535, 0.007, 0.3548], ["Si", 0.5017, 0.7491, 0.3545], ["Si", 0.7485, 0.5007, 0.3549], ["Si", 0.125, 0.125, 0.3096], ["Si", 0.375, 0.375, 0.3096], ["Si", 0.125, 0.625, 0.3096], ["Si", 0.375, 0.875, 0.3096], ["Si", 0.625, 0.125, 0.3096], ["Si", 0.875, 0.375, 0.3096], ["Si", 0.625, 0.625, 0.3096], ["Si", 0.875, 0.875, 0.3096], ["Si", 0.0, 0.0, 0.2653], ["Si", 0.25, 0.25, 0.2653], ["Si", 0.0, 0.5, 0.2653], ["Si", 0.25, 0.75, 0.2653], ["Si", 0.5, 0.0, 0.2653], ["Si", 0.75, 0.25, 0.2653], ["Si", 0.5, 0.5, 0.2653], ["Si", 0.75, 0.75, 0.2653], ["Si", 0.125, 0.375, 0.2211], ["Si", 0.375, 0.125, 0.2211], ["Si", 0.125, 0.875, 0.2211], ["Si", 0.375, 0.625, 0.2211], ["Si", 0.625, 0.375, 0.2211], ["Si", 0.875, 0.125, 0.2211], ["Si", 0.625, 0.875, 0.2211], ["Si", 0.875, 0.625, 0.2211], ["Si", 0.0, 0.25, 0.1769], ["Si", 0.25, 0.0, 0.1769], ["Si", 0.0, 0.75, 0.1769], ["Si", 0.25, 0.5, 0.1769], ["Si", 0.5, 0.25, 0.1769], ["Si", 0.75, 0.0, 0.1769], ["Si", 0.5, 0.75, 0.1769], ["Si", 0.75, 0.5, 0.1769], ["Si", 0.125, 0.125, 0.1327], ["Si", 0.375, 0.375, 0.1327], ["Si", 0.125, 0.625, 0.1327], ["Si", 0.375, 0.875, 0.1327], ["Si", 0.625, 0.125, 0.1327], ["Si", 0.875, 0.375, 0.1327], ["Si", 0.625, 0.625, 0.1327], ["Si", 0.875, 0.875, 0.1327], ["Si", 0.0011, 0.0001, 0.086], ["Si", 0.2466, 0.2571, 0.0895], ["Si", 0.9941, 0.5022, 0.0871], ["Si", 0.2526, 0.751, 0.0867], ["Si", 0.4987, 0.9984, 0.0894], ["Si", 0.7567, 0.2485, 0.0876], ["Si", 0.4969, 0.5019, 0.0877], ["Si", 0.7539, 0.7479, 0.0879], ["Si", 0.1238, 0.3814, 0.0434], ["Si", 0.3795, 0.1367, 0.0487], ["Si", 0.1324, 0.8796, 0.0414], ["Si", 0.3764, 0.6267, 0.0401], ["Si", 0.6322, 0.3803, 0.047], ["Si", 0.8833, 0.1295, 0.0388], ["Si", 0.6234, 0.8693, 0.0455], ["Si", 0.8753, 0.6287, 0.0395], ["Si", 0.0412, 0.235, 0.9943], ["Si", 0.2533, 0.0275, 0.0026], ["Si", 0.0195, 0.7426, 0.9959], ["Si", 0.2215, 0.5275, 0.9982], ["Si", 0.5226, 0.2423, 0.005], ["Si", 0.7254, 0.015, 0.0036], ["Si", 0.529, 0.7255, 0.9965], ["Si", 0.7333, 0.5092, 0.9974], ["Y", 0.1657, 0.0964, 0.6286], ["O", 0.4009, 0.7899, 0.6947], ["Y", 0.9204, 0.1501, 0.8196], ["O", 0.8624, 0.5983, 0.6467], ["O", 0.4004, 0.2096, 0.5573], ["O", 0.5322, 0.0699, 0.4784], ["Y", 0.8396, 0.6108, 0.5355], ["Y", 0.0409, 0.4996, 0.8001], ["O", 0.2783, 0.9703, 0.7963], ["O", 0.6375, 0.4543, 0.8712], ["O", 0.9749, 0.7891, 0.9481], ["O", 0.5252, 0.4034, 0.5989], ["O", 0.2234, 0.9747, 0.5714], ["O", 0.0909, 0.1674, 0.6938], ["O", 0.8331, 0.5642, 0.8111], ["Y", 0.1445, 0.0728, 0.9052], ["O", 0.3185, 0.5673, 0.7409], ["O", 0.4179, 0.3742, 0.6839], ["Y", 0.891, 0.2928, 0.5585], ["O", 0.7291, 0.692, 0.8906], ["O", 0.2224, 0.6839, 0.8295], ["Y", 0.7573, 0.1124, 0.6347], ["O", 0.0495, 0.4353, 0.7033], ["O", 0.3834, 0.4811, 0.8805], ["O", 0.1038, 0.155, 0.8431], ["O", 0.6328, 0.1501, 0.8951], ["O", 0.9806, 0.7397, 0.5658], ["Y", 0.5435, 0.7168, 0.536], ["Y", 0.2024, 0.6882, 0.7058], ["Y", 0.2798, 0.1851, 0.8121], ["O", 0.2408, 0.2942, 0.6278], ["Y", 0.4921, 0.3024, 0.8877], ["O", 0.8431, 0.3154, 0.8645], ["O", 0.748, 0.2231, 0.497], ["Y", 0.8123, 0.214, 0.9217], ["Y", 0.5156, 0.6126, 0.7214], ["O", 0.3883, 0.3688, 0.4595], ["O", 0.2394, 0.2006, 0.489], ["Y", 0.2126, 0.3091, 0.5536], ["O", 0.6209, 0.2299, 0.67], ["O", 0.6783, 0.727, 0.7465], ["O", 0.2458, 0.7375, 0.4946], ["Y", 0.4661, 0.8678, 0.6294], ["Y", 0.2274, 0.3282, 0.7021], ["O", 0.5397, 0.0114, 0.7535], ["O", 0.825, 0.089, 0.7011], ["O", 0.4946, 0.7818, 0.9489], ["O", 0.5422, 0.4554, 0.7716], ["O", 0.9736, 0.7834, 0.8538], ["O", 0.6573, 0.926, 0.6506], ["O", 0.3341, 0.1927, 0.7412], ["Y", 0.5286, 0.2674, 0.7367], ["O", 0.2859, 0.4914, 0.557], ["O", 0.0549, 0.1751, 0.5709], ["O", 0.5181, 0.9224, 0.553], ["O", 0.8661, 0.8211, 0.6948], ["Y", 0.6035, 0.0704, 0.823], ["O", 0.7614, 0.4422, 0.7154], ["Y", 0.9007, 0.2873, 0.7127], ["O", 0.1274, 0.6409, 0.9813], ["Y", 0.9987, 0.982, 0.705], ["Y", 0.7007, 0.7284, 0.8189], ["O", 0.1389, 0.1191, 0.9847], ["O", 0.0413, 0.5196, 0.876], ["O", 0.026, 0.4449, 0.5635], ["O", 0.188, 0.5972, 0.6418], ["O", 0.7403, 0.9189, 0.8329], ["Y", 0.8365, 0.5138, 0.8882], ["O", 0.2531, 0.4609, 0.954], ["Y", 0.5401, 0.6103, 0.9013], ["O", 0.7165, 0.7136, 0.4864], ["O", 0.9427, 0.3286, 0.781], ["O", 0.4768, 0.2341, 0.8189], ["O", 0.7871, 0.4369, 0.9553], ["O", 0.5012, 0.6907, 0.8358], ["O", 0.9238, 0.0647, 0.8944], ["O", 0.7503, 0.441, 0.5589], ["O", 0.4179, 0.7086, 0.5895], ["O", 0.619, 0.1239, 0.9929], ["O", 0.3658, 0.0427, 0.653], ["Y", 0.1493, 0.6265, 0.5416], ["O", 0.0363, 0.6664, 0.7551], ["Y", 0.5728, 0.3406, 0.5365], ["Y", 0.5208, 0.9968, 0.9335], ["O", 0.0339, 0.0174, 0.4899], ["Y", 0.3817, 0.5332, 0.6208], ["Y", 0.678, 0.0348, 0.5302], ["O", 0.5335, 0.5245, 0.4961], ["Y", 0.3676, 0.5293, 0.8103], ["O", 0.8866, 0.3849, 0.4636], ["Y", 0.7012, 0.9288, 0.7207], ["Y", 0.1115, 0.7096, 0.8941], ["Y", 0.696, 0.4484, 0.6396], ["Y", 0.0853, 0.8455, 0.796], ["O", 0.0158, 0.5764, 0.4873], ["O", 0.1656, 0.8784, 0.7242], ["O", 0.8225, 0.983, 0.5746], ["O", 0.8689, 0.3084, 0.6324], ["Y", 0.1936, 0.3851, 0.8932], ["O", 0.3278, 0.0007, 0.9585], ["O", 0.6223, 0.6081, 0.9805], ["Y", 0.7243, 0.3929, 0.8025], ["O", 0.0097, 0.9608, 0.6324], ["O", 0.4831, 0.2939, 0.959], ["O", 0.7067, 0.7108, 0.5749], ["Y", 0.8356, 0.8037, 0.6221], ["Y", 0.4536, 0.2299, 0.6294], ["Y", 0.0237, 0.9554, 0.5568], ["O", 0.7347, 0.9608, 0.9543], ["O", 0.5636, 0.5903, 0.6571], ["Y", 0.0219, 0.4836, 0.6349], ["O", 0.9655, 0.9912, 0.7769], ["O", 0.8636, 0.8821, 0.4567], ["Y", 0.8411, 0.8786, 0.8966], ["O", 0.4873, 0.9612, 0.8687], ["O", 0.2979, 0.2126, 0.889], ["O", 0.3803, 0.8984, 0.4584], ["O", 0.7184, 0.2014, 0.7832], ["O", 0.6558, 0.1826, 0.5764], ["Y", 0.354, 0.035, 0.525], ["Y", 0.8542, 0.6301, 0.7207], ["Y", 0.3538, 0.8436, 0.8423], ["O", 0.0159, 0.2764, 0.9445], ["O", 0.2008, 0.8891, 0.8857], ["O", 0.2149, 0.3928, 0.8147], ["Y", 0.3485, 0.9809, 0.7269]]}, "structure_after_r2scan_melt": {"lattice_angstrom": [[10.88, 0.0, 0.0], [0.0, 10.88, 0.0], [0.0, 0.0, 30.753]], "sites_fractional": [["Si", 0.9773, 0.9719, 0.446], ["Si", 0.2629, 0.2566, 0.4397], ["Si", 0.981, 0.4803, 0.4424], ["Si", 0.2772, 0.7799, 0.4438], ["Si", 0.4856, 0.9866, 0.439], ["Si", 0.776, 0.2667, 0.4464], ["Si", 0.4675, 0.4668, 0.4454], ["Si", 0.7667, 0.7659, 0.4441], ["Si", 0.1201, 0.3703, 0.3978], ["Si", 0.3794, 0.1254, 0.3956], ["Si", 0.1271, 0.8756, 0.4], ["Si", 0.3763, 0.623, 0.4017], ["Si", 0.6218, 0.368, 0.4024], ["Si", 0.8773, 0.1211, 0.4016], ["Si", 0.6261, 0.8726, 0.3989], ["Si", 0.8725, 0.6238, 0.3993], ["Si", 0.9974, 0.2449, 0.3541], ["Si", 0.2476, 0.0026, 0.3542], ["Si", 0.0017, 0.7498, 0.3547], ["Si", 0.246, 0.4986, 0.3544], ["Si", 0.5048, 0.2525, 0.3532], ["Si", 0.7476, 0.0008, 0.3547], ["Si", 0.5, 0.7482, 0.3549], ["Si", 0.7457, 0.4989, 0.3563], ["Si", 0.125, 0.125, 0.3096], ["Si", 0.375, 0.375, 0.3096], ["Si", 0.125, 0.625, 0.3096], ["Si", 0.375, 0.875, 0.3096], ["Si", 0.625, 0.125, 0.3096], ["Si", 0.875, 0.375, 0.3096], ["Si", 0.625, 0.625, 0.3096], ["Si", 0.875, 0.875, 0.3096], ["Si", 0.0, 0.0, 0.2653], ["Si", 0.25, 0.25, 0.2653], ["Si", 0.0, 0.5, 0.2653], ["Si", 0.25, 0.75, 0.2653], ["Si", 0.5, 0.0, 0.2653], ["Si", 0.75, 0.25, 0.2653], ["Si", 0.5, 0.5, 0.2653], ["Si", 0.75, 0.75, 0.2653], ["Si", 0.125, 0.375, 0.2211], ["Si", 0.375, 0.125, 0.2211], ["Si", 0.125, 0.875, 0.2211], ["Si", 0.375, 0.625, 0.2211], ["Si", 0.625, 0.375, 0.2211], ["Si", 0.875, 0.125, 0.2211], ["Si", 0.625, 0.875, 0.2211], ["Si", 0.875, 0.625, 0.2211], ["Si", 0.0, 0.25, 0.1769], ["Si", 0.25, 0.0, 0.1769], ["Si", 0.0, 0.75, 0.1769], ["Si", 0.25, 0.5, 0.1769], ["Si", 0.5, 0.25, 0.1769], ["Si", 0.75, 0.0, 0.1769], ["Si", 0.5, 0.75, 0.1769], ["Si", 0.75, 0.5, 0.1769], ["Si", 0.125, 0.125, 0.1327], ["Si", 0.375, 0.375, 0.1327], ["Si", 0.125, 0.625, 0.1327], ["Si", 0.375, 0.875, 0.1327], ["Si", 0.625, 0.125, 0.1327], ["Si", 0.875, 0.375, 0.1327], ["Si", 0.625, 0.625, 0.1327], ["Si", 0.875, 0.875, 0.1327], ["Si", 0.0016, 0.9984, 0.0847], ["Si", 0.2514, 0.2512, 0.0896], ["Si", 0.9974, 0.4994, 0.0883], ["Si", 0.2509, 0.7508, 0.0875], ["Si", 0.5006, 0.9972, 0.0894], ["Si", 0.7543, 0.2519, 0.0857], ["Si", 0.4987, 0.4978, 0.0887], ["Si", 0.7545, 0.7485, 0.0895], ["Si", 0.1281, 0.3757, 0.0451], ["Si", 0.3791, 0.1244, 0.0477], ["Si", 0.1283, 0.8757, 0.0379], ["Si", 0.3815, 0.6294, 0.0425], ["Si", 0.6311, 0.3833, 0.0441], ["Si", 0.8837, 0.132, 0.0356], ["Si", 0.6276, 0.8712, 0.047], ["Si", 0.8787, 0.625, 0.0437], ["Si", 0.0437, 0.2417, 0.9918], ["Si", 0.2473, 0.0236, 0.999], ["Si", 0.0173, 0.7213, 0.9967], ["Si", 0.2347, 0.5191, 0.0029], ["Si", 0.5162, 0.237, 0.0046], ["Si", 0.7221, 0.017, 0.0021], ["Si", 0.5309, 0.7325, 0.9987], ["Si", 0.7401, 0.5215, 0.998], ["Y", 0.2665, 0.3394, 0.5404], ["O", 0.2891, 0.5183, 0.7007], ["Y", 0.8165, 0.9378, 0.799], ["O", 0.895, 0.6835, 0.5688], ["O", 0.072, 0.3057, 0.5537], ["O", 0.543, 0.0516, 0.4809], ["Y", 0.6555, 0.4113, 0.5311], ["Y", 0.2634, 0.5853, 0.8265], ["O", 0.9577, 0.081, 0.7803], ["O", 0.9687, 0.5003, 0.858], ["O", 0.7411, 0.9603, 0.9537], ["O", 0.5956, 0.2666, 0.5759], ["O", 0.5167, 0.9062, 0.7175], ["O", 0.7739, 0.5073, 0.6547], ["O", 0.9866, 0.8173, 0.8145], ["Y", 0.1824, 0.1101, 0.9032], ["O", 0.6487, 0.0491, 0.7927], ["O", 0.2642, 0.5398, 0.5593], ["Y", 0.5785, 0.0675, 0.5479], ["O", 0.7404, 0.4936, 0.798], ["O", 0.0472, 0.508, 0.6214], ["Y", 0.7863, 0.9756, 0.6348], ["O", 0.9485, 0.8589, 0.6283], ["O", 0.4995, 0.8982, 0.8734], ["O", 0.524, 0.2639, 0.772], ["O", 0.813, 0.9281, 0.8696], ["O", 0.2244, 0.2775, 0.7476], ["Y", 0.9839, 0.5016, 0.5537], ["Y", 0.6918, 0.7505, 0.5552], ["Y", 0.9234, 0.1472, 0.7142], ["O", 0.8671, 0.1636, 0.6177], ["Y", 0.4084, 0.4033, 0.9021], ["O", 0.3607, 0.7453, 0.7921], ["O", 0.7423, 0.2189, 0.4959], ["Y", 0.8334, 0.0986, 0.9086], ["Y", 0.2442, 0.7182, 0.7294], ["O", 0.3573, 0.3649, 0.4596], ["O", 0.2137, 0.1961, 0.4847], ["Y", 0.5797, 0.5809, 0.6417], ["O", 0.4364, 0.1986, 0.696], ["O", 0.397, 0.4625, 0.7936], ["O", 0.0375, 0.5325, 0.4867], ["Y", 0.219, 0.0298, 0.5312], ["Y", 0.6482, 0.2342, 0.8282], ["O", 0.6457, 0.1289, 0.8876], ["O", 0.9938, 0.323, 0.683], ["O", 0.4926, 0.7936, 0.9523], ["O", 0.3241, 0.0044, 0.6485], ["O", 0.9555, 0.4049, 0.768], ["O", 0.6278, 0.5688, 0.573], ["O", 0.3399, 0.0549, 0.7835], ["Y", 0.77, 0.4584, 0.727], ["O", 0.1944, 0.8503, 0.5722], ["O", 0.5331, 0.3904, 0.6532], ["O", 0.5923, 0.0583, 0.628], ["O", 0.2641, 0.3254, 0.6162], ["Y", 0.331, 0.2527, 0.8093], ["O", 0.6612, 0.7869, 0.7894], ["Y", 0.0758, 0.2434, 0.6253], ["O", 0.1216, 0.6125, 0.9856], ["Y", 0.1422, 0.9107, 0.6422], ["Y", 0.668, 0.8188, 0.9032], ["O", 0.1534, 0.1359, 0.9823], ["O", 0.7879, 0.9793, 0.71], ["O", 0.6706, 0.7798, 0.6419], ["O", 0.4001, 0.6918, 0.626], ["O", 0.5832, 0.4043, 0.8657], ["Y", 0.0987, 0.4996, 0.915], ["O", 0.2785, 0.4715, 0.9548], ["Y", 0.7742, 0.4698, 0.8845], ["O", 0.7081, 0.7146, 0.4884], ["O", 0.2042, 0.9241, 0.8676], ["O", 0.2204, 0.4093, 0.8655], ["O", 0.792, 0.4621, 0.9546], ["O", 0.0139, 0.0214, 0.9127], ["O", 0.381, 0.1977, 0.8784], ["O", 0.8311, 0.3729, 0.5646], ["O", 0.0921, 0.0934, 0.677], ["O", 0.6099, 0.1191, 0.9905], ["O", 0.0718, 0.0603, 0.5789], ["Y", 0.9786, 0.8641, 0.5536], ["O", 0.1349, 0.7107, 0.666], ["Y", 0.4363, 0.218, 0.6259], ["Y", 0.4892, 0.0816, 0.9202], ["O", 0.0159, 0.016, 0.4963], ["Y", 0.4418, 0.3993, 0.7238], ["Y", 0.3404, 0.7223, 0.55], ["O", 0.5143, 0.5053, 0.4929], ["Y", 0.5678, 0.583, 0.8187], ["O", 0.8714, 0.38, 0.4591], ["Y", 0.5994, 0.1084, 0.7247], ["Y", 0.3434, 0.7894, 0.9002], ["Y", 0.6785, 0.7729, 0.7198], ["Y", 0.9344, 0.6156, 0.7938], ["O", 0.3708, 0.1414, 0.5582], ["O", 0.1437, 0.1666, 0.8366], ["O", 0.5097, 0.8621, 0.5633], ["O", 0.5897, 0.5735, 0.72], ["Y", 0.0018, 0.3063, 0.8249], ["O", 0.3093, 0.9888, 0.9513], ["O", 0.6364, 0.629, 0.9838], ["Y", 0.1133, 0.4272, 0.725], ["O", 0.743, 0.2557, 0.7034], ["O", 0.4659, 0.2701, 0.9566], ["O", 0.7858, 0.9581, 0.56], ["Y", 0.4797, 0.8867, 0.6384], ["Y", 0.2428, 0.5485, 0.6309], ["Y", 0.2764, 0.0856, 0.7134], ["O", 0.7027, 0.6496, 0.8742], ["O", 0.3741, 0.8939, 0.4557], ["Y", 0.736, 0.3197, 0.6295], ["O", 0.8609, 0.6484, 0.7249], ["O", 0.8798, 0.8601, 0.4593], ["Y", 0.019, 0.8351, 0.8869], ["O", 0.9596, 0.7438, 0.948], ["O", 0.1681, 0.6739, 0.8864], ["O", 0.2302, 0.7452, 0.492], ["O", 0.8375, 0.2612, 0.858], ["O", 0.1834, 0.906, 0.732], ["Y", 0.912, 0.1768, 0.5454], ["Y", 0.9321, 0.6562, 0.649], ["Y", 0.1405, 0.979, 0.8006], ["O", 0.0284, 0.2972, 0.9427], ["O", 0.4183, 0.6105, 0.8736], ["O", 0.1264, 0.6011, 0.7693], ["Y", 0.4852, 0.9081, 0.7965]]}, "structure_after_r2scan": {"lattice_angstrom": [[10.88, 0.0, 0.0], [0.0, 10.88, 0.0], [0.0, 0.0, 30.753]], "sites_fractional": [["Si", 0.9774, 0.9729, 0.4466], ["Si", 0.2606, 0.2604, 0.4396], ["Si", 0.9784, 0.4788, 0.4421], ["Si", 0.2727, 0.7783, 0.443], ["Si", 0.481, 0.9864, 0.4392], ["Si", 0.771, 0.264, 0.4467], ["Si", 0.4635, 0.4738, 0.4458], ["Si", 0.7685, 0.7649, 0.4441], ["Si", 0.1191, 0.3719, 0.3978], ["Si", 0.3733, 0.1249, 0.3956], ["Si", 0.1223, 0.8752, 0.4], ["Si", 0.3734, 0.626, 0.4005], ["Si", 0.6188, 0.3702, 0.4033], ["Si", 0.8741, 0.1205, 0.4019], ["Si", 0.6259, 0.872, 0.3994], ["Si", 0.8726, 0.6231, 0.3991], ["Si", 0.9973, 0.2448, 0.3543], ["Si", 0.2453, 0.9991, 0.3536], ["Si", 0.9992, 0.7479, 0.3546], ["Si", 0.2476, 0.5007, 0.3548], ["Si", 0.5015, 0.2501, 0.3539], ["Si", 0.7481, 0.9996, 0.3549], ["Si", 0.5012, 0.7468, 0.3546], ["Si", 0.7446, 0.4974, 0.3558], ["Si", 0.125, 0.125, 0.3096], ["Si", 0.375, 0.375, 0.3096], ["Si", 0.125, 0.625, 0.3096], ["Si", 0.375, 0.875, 0.3096], ["Si", 0.625, 0.125, 0.3096], ["Si", 0.875, 0.375, 0.3096], ["Si", 0.625, 0.625, 0.3096], ["Si", 0.875, 0.875, 0.3096], ["Si", 0.0, 0.0, 0.2653], ["Si", 0.25, 0.25, 0.2653], ["Si", 0.0, 0.5, 0.2653], ["Si", 0.25, 0.75, 0.2653], ["Si", 0.5, 0.0, 0.2653], ["Si", 0.75, 0.25, 0.2653], ["Si", 0.5, 0.5, 0.2653], ["Si", 0.75, 0.75, 0.2653], ["Si", 0.125, 0.375, 0.2211], ["Si", 0.375, 0.125, 0.2211], ["Si", 0.125, 0.875, 0.2211], ["Si", 0.375, 0.625, 0.2211], ["Si", 0.625, 0.375, 0.2211], ["Si", 0.875, 0.125, 0.2211], ["Si", 0.625, 0.875, 0.2211], ["Si", 0.875, 0.625, 0.2211], ["Si", 0.0, 0.25, 0.1769], ["Si", 0.25, 0.0, 0.1769], ["Si", 0.0, 0.75, 0.1769], ["Si", 0.25, 0.5, 0.1769], ["Si", 0.5, 0.25, 0.1769], ["Si", 0.75, 0.0, 0.1769], ["Si", 0.5, 0.75, 0.1769], ["Si", 0.75, 0.5, 0.1769], ["Si", 0.125, 0.125, 0.1327], ["Si", 0.375, 0.375, 0.1327], ["Si", 0.125, 0.625, 0.1327], ["Si", 0.375, 0.875, 0.1327], ["Si", 0.625, 0.125, 0.1327], ["Si", 0.875, 0.375, 0.1327], ["Si", 0.625, 0.625, 0.1327], ["Si", 0.875, 0.875, 0.1327], ["Si", 0.9997, 0.0007, 0.0842], ["Si", 0.2497, 0.2506, 0.089], ["Si", 0.9984, 0.4993, 0.0878], ["Si", 0.2498, 0.7542, 0.0865], ["Si", 0.4994, 0.998, 0.0898], ["Si", 0.7555, 0.2509, 0.0862], ["Si", 0.4992, 0.501, 0.0876], ["Si", 0.7538, 0.7486, 0.0889], ["Si", 0.1285, 0.3771, 0.044], ["Si", 0.3787, 0.1269, 0.0466], ["Si", 0.1262, 0.8743, 0.0378], ["Si", 0.3806, 0.6331, 0.0422], ["Si", 0.6319, 0.3828, 0.0434], ["Si", 0.8809, 0.1329, 0.0363], ["Si", 0.6255, 0.8729, 0.0469], ["Si", 0.8756, 0.6256, 0.0429], ["Si", 0.0409, 0.2435, 0.9917], ["Si", 0.2455, 0.0239, 0.999], ["Si", 0.0147, 0.723, 0.9953], ["Si", 0.2362, 0.5218, 0.0023], ["Si", 0.5188, 0.2394, 0.0045], ["Si", 0.7198, 0.0173, 0.0026], ["Si", 0.5304, 0.7355, 0.9981], ["Si", 0.736, 0.5231, 0.9966], ["Y", 0.271, 0.3548, 0.5397], ["O", 0.291, 0.5305, 0.7003], ["Y", 0.8135, 0.9551, 0.7987], ["O", 0.8952, 0.6985, 0.5688], ["O", 0.0771, 0.3203, 0.5543], ["O", 0.5359, 0.0514, 0.4814], ["Y", 0.6603, 0.426, 0.53], ["Y", 0.2652, 0.5967, 0.8257], ["O", 0.9571, 0.108, 0.7821], ["O", 0.9718, 0.4986, 0.8566], ["O", 0.7518, 0.9588, 0.9555], ["O", 0.6012, 0.2828, 0.5745], ["O", 0.5158, 0.9234, 0.717], ["O", 0.7774, 0.5242, 0.6555], ["O", 0.9841, 0.83, 0.8121], ["Y", 0.1711, 0.1168, 0.904], ["O", 0.6437, 0.0648, 0.7935], ["O", 0.256, 0.5501, 0.5594], ["Y", 0.5876, 0.0818, 0.5462], ["O", 0.7502, 0.5275, 0.7988], ["O", 0.047, 0.528, 0.6236], ["Y", 0.7846, 0.9925, 0.6341], ["O", 0.9493, 0.876, 0.627], ["O", 0.4855, 0.9126, 0.8714], ["O", 0.5269, 0.2778, 0.7736], ["O", 0.821, 0.9397, 0.8689], ["O", 0.2284, 0.2906, 0.7457], ["Y", 0.9949, 0.517, 0.5545], ["Y", 0.6916, 0.7625, 0.5551], ["Y", 0.9248, 0.1669, 0.7136], ["O", 0.8688, 0.1784, 0.6168], ["Y", 0.418, 0.4235, 0.9029], ["O", 0.3648, 0.7536, 0.791], ["O", 0.7413, 0.2208, 0.4973], ["Y", 0.8336, 0.1121, 0.9111], ["Y", 0.2477, 0.73, 0.7289], ["O", 0.3525, 0.3722, 0.4585], ["O", 0.2139, 0.2042, 0.4857], ["Y", 0.5802, 0.5937, 0.6421], ["O", 0.4393, 0.2104, 0.6955], ["O", 0.3973, 0.4781, 0.7929], ["O", 0.0358, 0.5313, 0.486], ["Y", 0.2256, 0.0454, 0.5326], ["Y", 0.6219, 0.2366, 0.8361], ["O", 0.6463, 0.1098, 0.8908], ["O", 0.9974, 0.3341, 0.6813], ["O", 0.494, 0.8023, 0.9525], ["O", 0.323, 0.019, 0.647], ["O", 0.9517, 0.4124, 0.765], ["O", 0.6277, 0.5811, 0.5738], ["O", 0.3327, 0.0703, 0.7853], ["Y", 0.7714, 0.4741, 0.7279], ["O", 0.1941, 0.8607, 0.57], ["O", 0.5395, 0.4022, 0.653], ["O", 0.5932, 0.0696, 0.6255], ["O", 0.2695, 0.3436, 0.6169], ["Y", 0.3235, 0.2724, 0.8098], ["O", 0.6594, 0.8053, 0.7904], ["Y", 0.0861, 0.2512, 0.6256], ["O", 0.119, 0.6114, 0.9851], ["Y", 0.1412, 0.9256, 0.6424], ["Y", 0.6635, 0.8419, 0.9004], ["O", 0.1508, 0.1376, 0.9843], ["O", 0.785, 0.0006, 0.7101], ["O", 0.674, 0.7964, 0.6443], ["O", 0.4018, 0.7038, 0.6258], ["O", 0.5902, 0.4248, 0.8649], ["Y", 0.1037, 0.5063, 0.9124], ["O", 0.28, 0.4746, 0.9546], ["Y", 0.7762, 0.4848, 0.8813], ["O", 0.71, 0.7103, 0.4882], ["O", 0.1965, 0.9363, 0.8671], ["O", 0.237, 0.422, 0.866], ["O", 0.792, 0.4681, 0.9524], ["O", 0.0096, 0.027, 0.9153], ["O", 0.4168, 0.2201, 0.872], ["O", 0.8382, 0.3894, 0.5632], ["O", 0.0923, 0.1034, 0.6775], ["O", 0.6104, 0.1212, 0.9882], ["O", 0.0752, 0.0758, 0.5785], ["Y", 0.978, 0.8788, 0.554], ["O", 0.1391, 0.7292, 0.6664], ["Y", 0.4437, 0.2323, 0.6244], ["Y", 0.4816, 0.0922, 0.9211], ["O", 0.0245, 0.0163, 0.4955], ["Y", 0.4456, 0.4103, 0.7239], ["Y", 0.3426, 0.7314, 0.5488], ["O", 0.5058, 0.5099, 0.4943], ["Y", 0.5699, 0.6049, 0.8177], ["O", 0.8699, 0.3773, 0.4574], ["Y", 0.6049, 0.1292, 0.7259], ["Y", 0.3387, 0.8008, 0.9008], ["Y", 0.6774, 0.7848, 0.7201], ["Y", 0.9352, 0.6305, 0.7935], ["O", 0.3722, 0.1636, 0.5577], ["O", 0.1437, 0.1849, 0.8381], ["O", 0.5108, 0.8739, 0.5626], ["O", 0.5903, 0.5903, 0.7208], ["Y", 0.983, 0.3006, 0.8218], ["O", 0.3025, 0.9934, 0.9498], ["O", 0.6303, 0.6279, 0.984], ["Y", 0.1161, 0.438, 0.7236], ["O", 0.7441, 0.2727, 0.7039], ["O", 0.464, 0.2789, 0.9572], ["O", 0.7832, 0.9675, 0.5594], ["Y", 0.4805, 0.9001, 0.6375], ["Y", 0.2423, 0.5633, 0.6312], ["Y", 0.2791, 0.1002, 0.7137], ["O", 0.7035, 0.6691, 0.8737], ["O", 0.3708, 0.8917, 0.4563], ["Y", 0.7439, 0.338, 0.6296], ["O", 0.8627, 0.6686, 0.7247], ["O", 0.8769, 0.8645, 0.4605], ["Y", 0.0126, 0.8434, 0.8861], ["O", 0.9621, 0.7506, 0.9475], ["O", 0.1641, 0.6849, 0.8855], ["O", 0.2316, 0.7353, 0.4904], ["O", 0.8207, 0.2688, 0.8597], ["O", 0.1878, 0.92, 0.7335], ["Y", 0.9153, 0.1965, 0.5446], ["Y", 0.9298, 0.6741, 0.6486], ["Y", 0.1382, 0.993, 0.8], ["O", 0.0277, 0.2926, 0.9413], ["O", 0.4193, 0.6266, 0.8742], ["O", 0.1289, 0.6102, 0.7693], ["Y", 0.4782, 0.9233, 0.7958]]}, "definitions": "The barrier for holes is the channel's valence edge less the insulator's, and that for electrons is the insulator's conduction edge less the channel's. By our own rule, the glass's valence edge passes over one filled level for every 20 anions, which in oxides usually puts it 0.2 to 0.7 eV under the highest, and with nitrogen can put it further. Its conduction edge passes over up to as many empty levels that are spread over fewer than ten atoms.", "notes_on_the_results": {"caveats": ["Half or more of this design's stacks partly crystallised, so its mean barriers aren't those of a wholly amorphous insulator."]}, "run_times": ["r²SCAN and HSE06 on the channel's crystal in our DFT code (8 atoms): 26 s on 16 vCPUs (Intel Xeon).", "melt, quench and vibrations of the glass with PET-MAD, 6 runs (100 atoms): 794 to 1,457 s each on 4 vCPUs (AMD EPYC, Intel Xeon).", "r²SCAN relaxation of the glass in our DFT code, 6 runs (100 atoms): 71 to 793 s each on 16 vCPUs (AMD EPYC, Intel Xeon).", "levels of the glass in our DFT code, once with HSE06 and twice with dielectric-dependent PBE0, 6 runs (100 atoms): 268 to 374 s each on 16 vCPUs (AMD EPYC, Intel Xeon).", "melt and quench of the insulator on the channel with PET-MAD, 10 runs (214 atoms): 526 to 1,783 s each on 16 vCPUs (AMD EPYC, Intel Xeon).", "r²SCAN dynamics of the stack in our DFT code, 390 runs (214 atoms): 381 to 2,705 s each on 16 vCPUs (AMD EPYC, Intel Xeon).", "r²SCAN relaxation of the stack in our DFT code, 20 runs (214 atoms): 92 to 303 s each on 16 vCPUs (AMD EPYC, Intel Xeon)."]}